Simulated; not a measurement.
{"formula": "Cs3Sb2Br9", "space_group": "P-3m1", "property": "the gap in a hybrid made for molecules, with unscreened exchange at long range", "method": {"name": "a long-range corrected hybrid, starting from the crystal as relaxed in r²SCAN+rVV10", "program": "dft", "settings": {"hybrid": "LC-wPBE"}, "run_in": "LC-ωPBE", "as_run": ["The DFT code calculated the crystal as relaxed in r²SCAN+rVV10, with no atom moved, in LC-ωPBE, which has no exact exchange at short range and 100% at long range, on PBE."], "in_general": "CAM-B3LYP (Yanai et al., 2004) and LC-ωPBE (Vydrov and Scuseria, 2006) lack a crystal's screening. Spin–orbit coupling and zero-point motion are left out. Allowing for those, in our tests CAM-B3LYP's gaps were 1 to 3 eV too wide in semiconductors and main-group oxides, and LC-ωPBE's 4 to 5, reaching 5 and 7 with partly filled d shells. CAM-B3LYP was within about 1 eV in alkali halides and alkaline-earth fluorides. The DFT code gives the levels and the moments. Our own scripts find the band edges, taking levels between the k-mesh's points from a like hybrid of shorter range."}, "notes": ["The DFT code calculated the crystal as relaxed in r²SCAN+rVV10, with no atom moved, in LC-ωPBE, which has no exact exchange at short range and 100% at long range, on PBE."], "values": {"band_gap_by_LC-ωPBE_in_eV": 6.43}, "structure": {"cell": {"a": 7.829, "c": 9.668}, "sites": [["Cs", "1a", 0, 0, 0], ["Cs", "2d", "1/3", "2/3", 0.3305], ["Sb", "2d", "1/3", "2/3", 0.8087], ["Br", "3e", 0.5, 0, 0], ["Br", "6i", 0.1676, 0.8324, 0.6602]], "relaxed_in": "r²SCAN+rVV10", "starting_structure": "a measured one from the Crystallography Open Database"}, "notes_on_the_results": {"notes": ["Band gap (LC-ωPBE): 6.43 eV, direct, at Γ. r²SCAN+rVV10's own gap is 2.01 eV, and direct."]}, "run_times": {"this_calculation": ["LC-ωPBE single point (14 atoms, 18 k-points): 59 s on 16 vCPUs (Intel Xeon).", "The DFT code, double-range-separated hybrid single point with band energies (14 atoms, 18 k-points, bands at 2 k-points): 1.9 min on 16 vCPUs (Intel Xeon).", "Together these used 47 vCPU-minutes."]}}